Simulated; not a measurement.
{"material": "amorphous Al₀.₇Nb₀.₃O₁.₈ on monolayer WS₂", "family": "amorphous insulators on monolayer channels", "design": {"channel": "WS2", "host": "Al", "guest": "Nb", "share": 0.3, "nitrogen": 0}, "what": "one periodic stack of amorphous Al₀.₇Nb₀.₃O₁.₈ and monolayer WS₂, with two interfaces", "formula": "Al31Nb13W12H8O83S24", "method": "A stack is periodic, with one perfect trigonal prismatic sheet of 12 formula units between the two faces of a film of the insulator. The film was melted and quenched alone by the learned potential PET-MAD, with every mass set to 25 u, and four hydrogens on each face, which extra anions balance (two H₂O in an oxide). Restraints kept it within 21 Å, the anions apart, and each hydrogen on an anion near its face. That potential, with D3's dispersion, laid the sheet on the film and set the stack's height. Then r²SCAN+rVV10 relaxed its atoms for up to about eight steps at Γ, and r²SCAN at one other k-point lined up the sheet and the film's middle by the potentials at their atoms. The insulator's edges are medians over 6 cells of the glass alone, which PET-MAD quenched and r²SCAN relaxed. They are from PBE0 with 1/ε∞ of exact exchange, in one snapshot of PET-MAD's zero-point and 300 K vibrations. The sheet is cut from the 2H crystal, as r²SCAN+rVV10 relaxes that. Its edges are the free sheet's in HSE06, each moved as spin–orbit coupling moves r²SCAN's. The code is our DFT code, but for the crystal, the spin–orbit shifts and the glass's ε∞, which are VASP's.", "check_against_measurements": {"summary": "This method failed its check, against 20 barriers for holes by photoemission on MoS₂ and WS₂ of one or more layers. A change of insulator was 1.31 eV off (root mean square), where 0.5 was allowed and predicting no change gives 1.28. The values were 1.0 eV off, and the worst, one each of TiO₂ and ZnO, 2.5 eV. Three changes of channel on silica were 0.95 eV off, against 0.57. Six conduction edges by internal photoemission were from 0.4 eV too low to 1.4 eV too high. These figures are from before hydrogen was tethered to the anions in the melt. The channel's gap, which the barrier for electrons subtracts, is unchecked, as are the density, the permittivity and the bonds.", "properties": {}}, "caveats": ["The barriers rest on the dipoles of the film's faces, which the potential and the assumed amount of hydrogen set, and the standard errors leave that out. The potential feels no long-range field, and nothing keeps a film unpolarised. So a stack's barriers are for the film's middle, between faces whose own can differ by 2 eV. An insulator that is grown on a sheet may meet it quite differently, and its screening of the sheet's gap isn't included.", "A stack has a gap if r²SCAN gives it over 0.3 eV at its one k-point. The others are averaged in, and the mean is unsound if they are the majority.", "By our own rule, a cell is partly crystallised if its cations' strongest Bragg peak is over half a perfect crystal's. Glassy ones have 0.15 to 0.4 of it, and some lie between.", "The hybrid's gaps of these glasses can miss those of real films by about 2 eV either way. Silica's is 9.9 eV against a measured 8.9 (Afanas'ev and Stesmans, 2000).", "The quick quench leaves defects in some films, such as molecules of water, or silicon with under four anions."], "against_photoemission": "This very pair wasn't compared. In the check's Al₂O₃ on monolayer WS₂, the barrier for holes is 0.32 eV above one group's measured value. This design may miss by another amount.", "this_stack": {"electron_barrier_ev": 0.377, "hole_barrier_ev": 3.527, "r2scan_gap_at_one_k_point_ev": 1.319}, "mean_of_all_stacks": {"electron_barrier_ev": 0.764, "hole_barrier_ev": 3.139, "percent_with_a_gap": 100.0}, "partly_crystallised": false, "strongest_bragg_peak_of_the_cations": 0.175, "closest_pair_across_without_hydrogen": {"atoms": "S–O", "angstrom": 3.05}, "hydrogens_on_no_anion": 0, "quench_ps": 13.8, "structure_from_learned_potential": {"lattice_angstrom": [[10.97, 0.0, 0.0], [-5.485, 9.5, 0.0], [0.0, 0.0, 26.379]], "sites_fractional": [["W", 0.1577, 0.6526, 0.0648], ["S", 0.8247, 0.319, 0.0055], ["S", 0.825, 0.3203, 0.1242], ["W", 0.3245, 0.9859, 0.0653], ["S", 0.9913, 0.6536, 0.0058], ["S", 0.9896, 0.6509, 0.1236], ["W", 0.1576, 0.1523, 0.0656], ["S", 0.8259, 0.8205, 0.0058], ["S", 0.8238, 0.8194, 0.1245], ["W", 0.3245, 0.4859, 0.0643], ["S", 0.992, 0.1528, 0.0061], ["S", 0.991, 0.1531, 0.1246], ["W", 0.4914, 0.8209, 0.0644], ["S", 0.1574, 0.486, 0.0055], ["S", 0.1592, 0.4866, 0.1234], ["W", 0.4915, 0.3195, 0.0648], ["S", 0.1568, 0.9847, 0.007], ["S", 0.1577, 0.9855, 0.1247], ["W", 0.659, 0.6531, 0.0644], ["S", 0.3239, 0.3181, 0.0059], ["S", 0.3254, 0.3205, 0.1242], ["W", 0.8241, 0.9861, 0.0652], ["S", 0.4912, 0.6529, 0.0053], ["S", 0.4922, 0.6543, 0.1225], ["W", 0.658, 0.1531, 0.0651], ["S", 0.3236, 0.8201, 0.0056], ["S", 0.3245, 0.8191, 0.124], ["W", 0.8236, 0.4854, 0.0645], ["S", 0.4904, 0.1521, 0.0059], ["S", 0.4912, 0.1535, 0.1244], ["W", 0.99, 0.8187, 0.0656], ["S", 0.6572, 0.4855, 0.0052], ["S", 0.6579, 0.4866, 0.1239], ["W", 0.9911, 0.3194, 0.065], ["S", 0.6585, 0.9873, 0.0056], ["S", 0.6574, 0.9864, 0.1243], ["Al", 0.6505, 0.0691, 0.73], ["O", 0.1308, 0.2596, 0.5723], ["O", 0.8566, 0.1684, 0.5891], ["O", 0.0318, 0.1235, 0.7416], ["O", 0.8863, 0.5815, 0.7554], ["Al", 0.9811, 0.0228, 0.3752], ["O", 0.441, 0.6676, 0.8133], ["O", 0.0434, 0.4811, 0.552], ["O", 0.3894, 0.1255, 0.4771], ["O", 0.7083, 0.1783, 0.7839], ["Nb", 0.4721, 0.2305, 0.5384], ["Al", 0.8916, 0.5882, 0.6006], ["O", 0.6592, 0.5991, 0.8068], ["Al", 0.707, 0.602, 0.5325], ["O", 0.7589, 0.687, 0.7011], ["Al", 0.7021, 0.5564, 0.7455], ["O", 0.0929, 0.0932, 0.6391], ["O", 0.8484, 0.552, 0.5347], ["Al", 0.2444, 0.0742, 0.3038], ["Al", 0.5454, 0.3086, 0.289], ["Nb", 0.7447, 0.2363, 0.6246], ["O", 0.2901, 0.1159, 0.6945], ["Nb", 0.4138, 0.0435, 0.4141], ["O", 0.0613, 0.9445, 0.5435], ["O", 0.1283, 0.9917, 0.2508], ["Al", 0.0384, 0.0952, 0.2622], ["O", 0.6505, 0.9809, 0.342], ["O", 0.858, 0.7441, 0.2486], ["Nb", 0.479, 0.4791, 0.375], ["O", 0.476, 0.6804, 0.3614], ["O", 0.8477, 0.9712, 0.5213], ["Nb", 0.144, 0.6422, 0.2621], ["O", 0.8829, 0.4194, 0.8443], ["O", 0.7757, 0.1763, 0.6854], ["O", 0.3351, 0.9773, 0.5769], ["O", 0.6171, 0.7464, 0.2727], ["O", 0.5576, 0.8861, 0.7273], ["O", 0.6032, 0.4617, 0.2549], ["Al", 0.9476, 0.9027, 0.4919], ["Nb", 0.9458, 0.0606, 0.5865], ["O", 0.594, 0.1554, 0.3981], ["O", 0.0767, 0.7129, 0.6047], ["Al", 0.0967, 0.0455, 0.7039], ["O", 0.2938, 0.5575, 0.5443], ["O", 0.0916, 0.3331, 0.4765], ["Al", 0.4712, 0.9304, 0.5716], ["O", 0.6007, 0.1887, 0.2893], ["Al", 0.5508, 0.8449, 0.3912], ["Al", 0.1981, 0.6477, 0.5688], ["O", 0.9729, 0.1731, 0.3909], ["O", 0.3641, 0.4612, 0.3133], ["Al", 0.6804, 0.1603, 0.3393], ["Al", 0.1521, 0.859, 0.5609], ["Nb", 0.8575, 0.3911, 0.78], ["O", 0.5532, 0.7234, 0.6399], ["O", 0.5817, 0.2525, 0.6495], ["O", 0.8302, 0.9185, 0.6279], ["O", 0.5144, 0.3413, 0.3548], ["O", 0.676, 0.6127, 0.3428], ["Al", 0.697, 0.634, 0.2743], ["O", 0.5607, 0.2269, 0.8549], ["Al", 0.1095, 0.3026, 0.7394], ["Nb", 0.2825, 0.9525, 0.749], ["O", 0.1216, 0.4853, 0.3721], ["O", 0.1455, 0.2648, 0.2401], ["Al", 0.2451, 0.2803, 0.6244], ["O", 0.2464, 0.3911, 0.784], ["Al", 0.9935, 0.5651, 0.5041], ["Al", 0.4512, 0.6246, 0.5819], ["O", 0.3015, 0.3569, 0.4106], ["O", 0.4202, 0.3767, 0.8557], ["Nb", 0.774, 0.7212, 0.4048], ["O", 0.8266, 0.8763, 0.3518], ["Al", 0.387, 0.5147, 0.6845], ["O", 0.8866, 0.6411, 0.396], ["O", 0.3945, 0.467, 0.6192], ["O", 0.2183, 0.3523, 0.6837], ["Al", 0.4566, 0.8141, 0.6652], ["O", 0.5976, 0.5676, 0.4317], ["O", 0.3199, 0.892, 0.682], ["Nb", 0.1246, 0.3424, 0.409], ["Al", 0.6599, 0.8486, 0.5032], ["O", 0.108, 0.099, 0.3278], ["O", 0.1255, 0.7598, 0.221], ["O", 0.8284, 0.3334, 0.352], ["O", 0.9872, 0.9312, 0.4281], ["O", 0.3312, 0.7208, 0.2804], ["Al", 0.4349, 0.6442, 0.2924], ["Al", 0.7354, 0.9111, 0.3012], ["O", 0.42, 0.8803, 0.4167], ["O", 0.5951, 0.6856, 0.5382], ["O", 0.0023, 0.3771, 0.7499], ["O", 0.6107, 0.1927, 0.5572], ["O", 0.3645, 0.227, 0.2709], ["O", 0.4954, 0.498, 0.7326], ["O", 0.3522, 0.651, 0.705], ["Nb", 0.4298, 0.4946, 0.8028], ["Al", 0.4116, 0.7499, 0.7626], ["Nb", 0.4101, 0.0893, 0.6502], ["Al", 0.3865, 0.2035, 0.8597], ["O", 0.3622, 0.1163, 0.7986], ["Al", 0.7231, 0.7388, 0.6458], ["Al", 0.3229, 0.3625, 0.2553], ["O", 0.0962, 0.9003, 0.7371], ["O", 0.8636, 0.0371, 0.2647], ["O", 0.9674, 0.4899, 0.4458], ["O", 0.358, 0.2096, 0.5982], ["Al", 0.1391, 0.3958, 0.5368], ["O", 0.5555, 0.9154, 0.5215], ["O", 0.7654, 0.6463, 0.5998], ["O", 0.0681, 0.4618, 0.2338], ["O", 0.3644, 0.7544, 0.601], ["O", 0.6604, 0.3772, 0.7601], ["O", 0.812, 0.7288, 0.4836], ["O", 0.8515, 0.4277, 0.6298], ["O", 0.3022, 0.8165, 0.7823], ["O", 0.6685, 0.8418, 0.4364], ["O", 0.5627, 0.4173, 0.5265], ["O", 0.5482, 0.0006, 0.632], ["O", 0.3053, 0.0243, 0.357], ["O", 0.2772, 0.1017, 0.9064], ["Nb", 0.9518, 0.5079, 0.3756], ["O", 0.034, 0.6326, 0.3192], ["O", 0.1565, 0.7357, 0.5159], ["Al", 0.5553, 0.2073, 0.7846], ["O", 0.4987, 0.0951, 0.7275], ["O", 0.3853, 0.5344, 0.2286], ["H", 0.4296, 0.5747, 0.1966], ["H", 0.0889, 0.3827, 0.2353], ["H", 0.9259, 0.7167, 0.2399], ["H", 0.1119, 0.9067, 0.2326], ["H", 0.6487, 0.2884, 0.8716], ["H", 0.2122, 0.125, 0.9215], ["H", 0.9666, 0.6731, 0.7487], ["H", 0.7071, 0.5918, 0.8361]]}, "structure_after_r2scan": {"lattice_angstrom": [[10.97, 0.0, 0.0], [-5.485, 9.5, 0.0], [0.0, 0.0, 26.379]], "sites_fractional": [["W", 0.1636, 0.6134, 0.0614], ["S", 0.8305, 0.2797, 0.0018], ["S", 0.8306, 0.2804, 0.1211], ["W", 0.3303, 0.9469, 0.0619], ["S", 0.9971, 0.6137, 0.0019], ["S", 0.9959, 0.6116, 0.1208], ["W", 0.1639, 0.1135, 0.0619], ["S", 0.8316, 0.7808, 0.0018], ["S", 0.8298, 0.7797, 0.1211], ["W", 0.3301, 0.4469, 0.061], ["S", 0.9975, 0.1135, 0.0022], ["S", 0.9966, 0.1131, 0.1213], ["W", 0.4973, 0.7816, 0.0609], ["S", 0.1633, 0.4468, 0.0017], ["S", 0.1644, 0.447, 0.1207], ["W", 0.4972, 0.2804, 0.0615], ["S", 0.163, 0.9455, 0.0029], ["S", 0.1635, 0.9468, 0.1213], ["W", 0.665, 0.6137, 0.0608], ["S", 0.3303, 0.2802, 0.0022], ["S", 0.3311, 0.2814, 0.1212], ["W", 0.8303, 0.9466, 0.0615], ["S", 0.4974, 0.6141, 0.0015], ["S", 0.4987, 0.615, 0.1192], ["W", 0.664, 0.1138, 0.0616], ["S", 0.3298, 0.7808, 0.0019], ["S", 0.3306, 0.7798, 0.121], ["W", 0.8302, 0.4463, 0.0612], ["S", 0.4966, 0.1133, 0.0021], ["S", 0.4974, 0.1141, 0.1212], ["W", 0.9967, 0.7796, 0.0619], ["S", 0.6636, 0.4461, 0.0015], ["S", 0.6643, 0.4472, 0.1207], ["W", 0.9972, 0.2803, 0.0616], ["S", 0.6644, 0.9479, 0.0018], ["S", 0.6636, 0.9469, 0.121], ["Al", 0.6472, 0.0795, 0.7333], ["O", 0.1302, 0.2724, 0.5734], ["O", 0.8546, 0.1757, 0.5916], ["O", 0.0239, 0.1318, 0.7411], ["O", 0.8778, 0.5924, 0.7563], ["Al", 0.9837, 0.0323, 0.3746], ["O", 0.435, 0.6756, 0.8151], ["O", 0.0439, 0.4954, 0.5532], ["O", 0.3879, 0.1327, 0.4782], ["O", 0.7028, 0.189, 0.787], ["Nb", 0.469, 0.2376, 0.5391], ["Al", 0.8894, 0.5977, 0.6017], ["O", 0.6489, 0.6033, 0.8098], ["Al", 0.706, 0.6112, 0.5333], ["O", 0.7451, 0.6936, 0.7032], ["Al", 0.6923, 0.5639, 0.748], ["O", 0.0951, 0.1049, 0.6394], ["O", 0.8479, 0.563, 0.5357], ["Al", 0.251, 0.0884, 0.3018], ["Al", 0.5533, 0.3251, 0.2889], ["Nb", 0.7422, 0.2429, 0.6268], ["O", 0.2891, 0.1284, 0.696], ["Nb", 0.4131, 0.0537, 0.4137], ["O", 0.0606, 0.9581, 0.5445], ["O", 0.1415, 0.0119, 0.2465], ["Al", 0.0376, 0.1006, 0.2608], ["O", 0.6505, 0.9923, 0.3431], ["O", 0.8711, 0.7732, 0.2561], ["Nb", 0.4815, 0.4924, 0.3754], ["O", 0.4756, 0.6917, 0.3617], ["O", 0.8463, 0.9819, 0.5221], ["Nb", 0.1416, 0.6497, 0.2604], ["O", 0.8832, 0.4339, 0.8442], ["O", 0.7717, 0.186, 0.6882], ["O", 0.3339, 0.9918, 0.5788], ["O", 0.6191, 0.7588, 0.2737], ["O", 0.5546, 0.8966, 0.7291], ["O", 0.6271, 0.481, 0.2566], ["Al", 0.947, 0.9142, 0.4925], ["Nb", 0.9475, 0.0706, 0.5871], ["O", 0.5936, 0.167, 0.3988], ["O", 0.0734, 0.7257, 0.6062], ["Al", 0.0943, 0.0568, 0.7044], ["O", 0.2941, 0.5702, 0.5469], ["O", 0.0926, 0.3479, 0.4777], ["Al", 0.4729, 0.9477, 0.5729], ["O", 0.6015, 0.1997, 0.2902], ["Al", 0.5509, 0.8558, 0.3915], ["Al", 0.1983, 0.6613, 0.5704], ["O", 0.9779, 0.1832, 0.391], ["O", 0.3645, 0.4721, 0.3142], ["Al", 0.6815, 0.172, 0.3401], ["Al", 0.1509, 0.8719, 0.5626], ["Nb", 0.8522, 0.4026, 0.7806], ["O", 0.5573, 0.7458, 0.6387], ["O", 0.5812, 0.2645, 0.6522], ["O", 0.8362, 0.9274, 0.6287], ["O", 0.5189, 0.3562, 0.3551], ["O", 0.6759, 0.6274, 0.3438], ["Al", 0.7054, 0.6522, 0.2755], ["O", 0.5455, 0.2307, 0.8575], ["Al", 0.1015, 0.3111, 0.74], ["Nb", 0.279, 0.9615, 0.7498], ["O", 0.1241, 0.4967, 0.3736], ["O", 0.1427, 0.273, 0.2407], ["Al", 0.2451, 0.2933, 0.6252], ["O", 0.2392, 0.4015, 0.784], ["Al", 0.9941, 0.5787, 0.5049], ["Al", 0.4525, 0.6396, 0.5837], ["O", 0.303, 0.3684, 0.4115], ["O", 0.4057, 0.379, 0.8578], ["Nb", 0.7758, 0.7331, 0.4055], ["O", 0.8254, 0.8883, 0.353], ["Al", 0.3799, 0.5202, 0.6879], ["O", 0.8884, 0.6543, 0.3965], ["O", 0.3952, 0.4825, 0.6223], ["O", 0.2123, 0.3603, 0.6845], ["Al", 0.4565, 0.8272, 0.6663], ["O", 0.5985, 0.5804, 0.4328], ["O", 0.3184, 0.9042, 0.6826], ["Nb", 0.1267, 0.3535, 0.4102], ["Al", 0.6585, 0.8576, 0.5039], ["O", 0.1082, 0.1019, 0.3264], ["O", 0.1186, 0.7658, 0.2205], ["O", 0.8314, 0.343, 0.3537], ["O", 0.9859, 0.9404, 0.4286], ["O", 0.3284, 0.7268, 0.2792], ["Al", 0.4362, 0.6551, 0.2923], ["Al", 0.7359, 0.9239, 0.3018], ["O", 0.4193, 0.8906, 0.4168], ["O", 0.5935, 0.6936, 0.5387], ["O", 0.9956, 0.3869, 0.7494], ["O", 0.6026, 0.1935, 0.5598], ["O", 0.3717, 0.2465, 0.2714], ["O", 0.4868, 0.502, 0.7357], ["O", 0.3527, 0.6624, 0.7057], ["Nb", 0.4209, 0.5007, 0.8059], ["Al", 0.4091, 0.759, 0.7641], ["Nb", 0.4093, 0.1032, 0.6521], ["Al", 0.3692, 0.2042, 0.8606], ["O", 0.3556, 0.1257, 0.7982], ["Al", 0.7205, 0.7492, 0.6469], ["Al", 0.3175, 0.3718, 0.2564], ["O", 0.0932, 0.9106, 0.7364], ["O", 0.8651, 0.051, 0.2663], ["O", 0.9703, 0.5054, 0.4465], ["O", 0.3585, 0.2242, 0.5994], ["Al", 0.1388, 0.4095, 0.538], ["O", 0.5541, 0.9228, 0.5239], ["O", 0.7619, 0.6543, 0.6013], ["O", 0.0678, 0.4701, 0.2323], ["O", 0.3625, 0.7701, 0.6026], ["O", 0.6534, 0.3854, 0.7621], ["O", 0.812, 0.7403, 0.4852], ["O", 0.8483, 0.4352, 0.6298], ["O", 0.2982, 0.8251, 0.7825], ["O", 0.6672, 0.8528, 0.4374], ["O", 0.5634, 0.4245, 0.5274], ["O", 0.5482, 0.0141, 0.634], ["O", 0.3109, 0.0371, 0.3552], ["O", 0.2408, 0.0842, 0.8979], ["Nb", 0.9541, 0.5197, 0.376], ["O", 0.0345, 0.6399, 0.3191], ["O", 0.1568, 0.7496, 0.5177], ["Al", 0.5495, 0.2168, 0.7873], ["O", 0.495, 0.1041, 0.7298], ["O", 0.3925, 0.5429, 0.2293], ["H", 0.4295, 0.5775, 0.1959], ["H", 0.0865, 0.3894, 0.2341], ["H", 0.9352, 0.7454, 0.2426], ["H", 0.1224, 0.9239, 0.2298], ["H", 0.6289, 0.2854, 0.8775], ["H", 0.1871, 0.1062, 0.9209], ["H", 0.9578, 0.6855, 0.7514], ["H", 0.6983, 0.6021, 0.8396]]}, "definitions": "The barrier for holes is the channel's valence edge less the insulator's, and that for electrons is the insulator's conduction edge less the channel's. By our own rule, the glass's valence edge passes over one filled level for every 20 anions, which in oxides usually puts it 0.2 to 0.7 eV under the highest, and with nitrogen can put it further. Its conduction edge passes over up to as many empty levels that are spread over fewer than ten atoms.", "run_times": ["r²SCAN and HSE06 on the channel in our DFT code, 2 runs (3 to 12 atoms): 22 to 28 s each on 16 vCPUs (AMD EPYC, Intel Xeon).", "melt, quench and vibrations of the glass with PET-MAD, 6 runs (112 atoms): 2,189 to 4,916 s each on 4 vCPUs (AMD EPYC).", "r²SCAN relaxation of the glass in our DFT code, 6 runs (112 atoms): 214 to 673 s each on 16 vCPUs (AMD EPYC, Intel Xeon).", "levels of the glass in our DFT code, once with HSE06 and twice with dielectric-dependent PBE0, 6 runs (112 atoms): 176 to 560 s each on 16 vCPUs (AMD EPYC, Intel Xeon).", "melt and quench of the film with PET-MAD, 16 runs (135 atoms): 810 to 2,739 s each on 4 vCPUs (AMD EPYC, Intel Xeon).", "relaxation of the sheet on the film with PET-MAD and D3, 16 runs (171 atoms): 274 to 690 s each on 4 vCPUs (AMD EPYC, Intel Xeon).", "r²SCAN+rVV10 relaxation of the stack in our DFT code, 16 runs (171 atoms): 51 to 318 s each on 16 vCPUs (AMD EPYC, Intel Xeon)."]}